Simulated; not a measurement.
{"formula": "YAuSb2", "space_group": "P4/nmm", "property": "optical response and colour of a metal", "method": {"name": "r²SCAN", "program": "dft", "known_error": "In our tests on 21 metals, its reflectance near 633 nm missed the measured one by 4 percentage points in the median, but by 19 to 28 in copper, TiN and AuAl₂, and in an earlier test by 38 in VN."}, "notes": ["The spectrum is that of independent particles, without local fields or spin–orbit coupling. The free electrons' damping isn't calculated, but taken as 0.1 eV. The transitions between bands are smeared by 0.1 eV, and their lifetimes, which would smooth peaks and dips, are left out.", "A reflectance is a flat surface's at normal incidence, and the colour is that of its mirror reflection in daylight. They and ε are means over polarisations. The film is free-standing and has that mean ε, and the sunlight is AM1.5G. The sphere is far smaller than the wavelength, and a value for a range is a mean over photon energy. The dip is the lowest clear local minimum from 390 to 750 nm, and its place is only rough.", "r²SCAN puts the filled d bands of Au too high, so any transitions from them begin too low, in a true metal by some tenths of an eV.", "The lowest plasmon is taken as the first energy at which ε₁ rises through zero with an ε₂ under 2, or under 5 if that zero is sharp. The strongest peak of energy loss can lie far higher. Over 8 eV ε₁ often grazes zero, so the plasmon can be many eV wide, and another zero could have counted. Its energy hasn't been tested against measurement."], "values": {"unscreened_plasma_energy_of_free_electrons_eV": 4.8, "least_unscreened_plasma_energy_over_polarisations_eV": 2.68, "polarisation_of_plasmon_and_onset": "across c", "lowest_plasmon_eV": 14.24, "interband_onset_eV": null, "reflectance_percent": {"450 nm": 59, "550 nm": 56, "633 nm": 56, "650 nm": 55}, "permittivity_at_633_nm": {"ε1": 3.5, "ε2": 25}, "dip_in_reflectance": {"wavelength_nm": 690, "reflectance_percent": 55}, "interband_ε2": {"0.5 eV": 32, "0.75 eV": 23, "1 eV": 18, "1.25 eV": 20, "1.5 eV": 24, "2 eV": 24, "3 eV": 16, "5 eV": 6.7}, "colour_CIELAB": {"L*": 80, "a*": 0, "b*": -2, "C*": 2}, "sunlight_absorbed_by_an_opaque_piece_percent": 41, "daylight_through_a_10_nm_film_percent": 18, "width_of_hyperbolic_range_eV": 0.05, "absorption_of_a_small_sphere_in_water_um2_per_um3": {"400 to 700 nm": 12, "700 to 1350 nm": 4.9}, "mean_interband_ε2_from_800_to_2500_nm": 22}, "structure": {"origin_choice": 2, "cell": {"a": 4.354, "c": 10.23}, "sites": [["Y", "2c", 0.25, 0.25, 0.2563], ["Au", "2a", 0.75, 0.25, 0], ["Sb", "2b", 0.75, 0.25, 0.5], ["Sb", "2c", 0.25, 0.25, 0.8176]], "relaxed_in": "r²SCAN", "starting_structure": "a calculated one from the Alexandria database"}, "ground_state": {"method": "r²SCAN", "program": "dft", "energy_above_hull_meV_per_atom": 65, "magnetic_order": "none"}, "notes_on_the_results": {"notes": ["The free electrons' plasma energy is 4.80 eV (5.6 across c and 2.7 along c). The plasmon is given for light polarised across c, where the crystal conducts best. That polarisation's ε₁ first rises through zero at 1.47 eV, but with an ε₂ of 23 that is too damped to count as a plasmon. The lowest zero that is sharp, or has little loss, is the plasmon at 14.24 eV.", "Up to 8 eV, the mean ε₂ of the transitions between bands has a local peak of 24 at 2.0 eV. For light polarised across c, the ε₂ of the transitions between bands is already over 1 at 0.3 eV, the lowest energy that is looked at, so no onset is given. A clear window, in which it stays under 1 just above the plasmon, is looked for only where the plasmon lies under 5 eV.", "At 633 nm, by axis, ε is −0.30 + 24i across c and 11 + 26i along c. Depending on the polarisation, it reflects 57% across c and 53% along c, a contrast of 4 points.", "The absorption of a small sphere of it in water has no strong, clear peak between 0.5 and 5 eV, but rises to 77 μm² per μm³ by 5 eV. The sphere's plasmon needs ε₁ near −3.5 and a small ε₂.", "From 0.83 eV to 0.88 eV the crystal is hyperbolic: ε₁ is negative for one polarisation and positive for another, and in both larger in size than ε₂. The loss matters least at 0.84 eV, where ε is −33 + 30i across c and 13 + 11i along c. Its lower end is set by the positive ε₁, and just beyond it ε is 12 + 12i along c. Its upper end is set by the negative ε₁, and just beyond it ε is −28 + 28i across c."]}, "run_times": {"this_property": ["r²SCAN single point with independent-particle optics (8 atoms, 294 k-points, 147-point k-mesh for the optics, 126 bands, k·p interpolation between the k-points): 73 s on 4 vCPUs (AMD EPYC)."]}}